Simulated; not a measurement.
{"formula": "C18H16F4N2", "space_group": "P-1", "property": "band gap", "method": {"name": "HSE06, without phonons or spin–orbit coupling, but for the values that name the coupling", "program": "dft", "known_error": "In our tests on crystals of molecules or rare-gas atoms, HSE06's gap was 2 to 4.6 eV narrower than our G₀W₀'s and 3.8 narrower than one measured band gap, though 0.3 above one edge of absorption."}, "notes": ["Coordinates of k are in the reciprocal axes of the conventional cell."], "values": {"band_gap_eV": 4.18, "gap_type": "direct", "valence_top_at": "zone-boundary point k = (0, 0.5, −0.5)", "conduction_bottom_at": "zone-boundary point k = (0, 0.5, −0.5)", "least_direct_gap_eV": 4.18, "band_gap_with_spin_orbit_eV": 4.18}, "structure": {"cell": {"a": 6.184, "b": 8.67, "c": 14.635, "alpha": 105.69, "beta": 93.15, "gamma": 91.42}, "sites": [["C", "2i", 0.0147, 0.0129, 0.4513], ["C", "2i", 0.0257, 0.8561, 0.3734], ["C", "2i", 0.0286, 0.5562, 0.0491], ["C", "2i", 0.1554, 0.4322, 0.8844], ["C", "2i", 0.1856, 0.3666, 0.6239], ["C", "2i", 0.2576, 0.9877, 0.0994], ["C", "2i", 0.2626, 0.4171, 0.2942], ["C", "2i", 0.2762, 0.298, 0.3415], ["C", "2i", 0.3379, 0.8913, 0.8196], ["C", "2i", 0.3495, 0.1242, 0.0841], ["C", "2i", 0.3719, 0.6007, 0.5937], ["C", "2i", 0.3725, 0.6578, 0.894], ["C", "2i", 0.3757, 0.4756, 0.6373], ["C", "2i", 0.3745, 0.9113, 0.157], ["C", "2i", 0.4219, 0.0288, 0.8019], ["C", "2i", 0.4348, 0.5268, 0.3062], ["C", "2i", 0.4468, 0.808, 0.8767], ["C", "2i", 0.4604, 0.2877, 0.3979], ["H", "2i", 0.0405, 0.4091, 0.5938], ["H", "2i", 0.0676, 0.676, 0.0425], ["H", "2i", 0.065, 0.8841, 0.3073], ["H", "2i", 0.1179, 0.9178, 0.5677], ["H", "2i", 0.1117, 0.3407, 0.8177], ["H", "2i", 0.1572, 0.7851, 0.3926], ["H", "2i", 0.0985, 0.9437, 0.0667], ["H", "2i", 0.122, 0.4225, 0.2473], ["H", "2i", 0.1732, 0.5158, 0.0812], ["H", "2i", 0.1647, 0.0837, 0.4539], ["H", "2i", 0.1424, 0.2117, 0.3331], ["H", "2i", 0.3026, 0.3937, 0.9166], ["H", "2i", 0.3069, 0.8038, 0.1702], ["H", "2i", 0.3325, 0.0866, 0.7553], ["H", "2i", 0.489, 0.609, 0.9371], ["H", "2i", 0.4765, 0.1955, 0.4348], ["N", "2i", 0.1815, 0.2328, 0.6444], ["N", "2i", 0.1933, 0.5825, 0.8613], ["F", "2i", 0.1423, 0.834, 0.7785], ["F", "2i", 0.1933, 0.6117, 0.5392], ["F", "2i", 0.2356, 0.1973, 0.0277], ["F", "2i", 0.422, 0.6386, 0.2582]], "relaxed_in": "r²SCAN+rVV10", "starting_structure": "a measured one from the Crystallography Open Database"}, "ground_state": {"method": "r²SCAN+rVV10", "program": "dft", "energy_above_hull_meV_per_atom": 304, "band_gap_eV": 3.32, "magnetic_order": "none"}, "notes_on_the_results": {"notes": ["Spin–orbit coupling doesn't change the gap in r²SCAN on this structure, and so is taken not to change HSE06's.", "The remaining notes are on the crystal's structure and ground state.", "Its volume ends 6% smaller than in the measured structure from which it began. The calculation leaves out thermal and zero-point expansion."]}, "run_times": {"this_property": ["HSE06 single point with band energies (80 atoms, 8 k-points, bands at 4 k-points): 36 s on 32 vCPUs (Intel Xeon).", "r²SCAN single point, 2 runs (80 atoms): 16 s (18 k-points) and 38 s (64 k-points) on 16 vCPUs (Intel Xeon).", "r²SCAN single point with band energies, 2 runs (80 atoms, 18 k-points): 42 s (bands at 53 k-points) and 52 s (bands at 80 k-points) on 16 vCPUs (Intel Xeon).", "r²SCAN+SOC single point with band energies (80 atoms, 18 k-points, with a search for the band edges over many further k-points): 89 s on 16 vCPUs (Intel Xeon).", "Together these used 82 vCPU-minutes.", "Of these, the runs added for a study of the band edges with spin–orbit coupling (methods run: r²SCAN, r²SCAN+SOC) used 63 vCPU-minutes.", "A calculation may also rest on runs that weren't added for it."]}}